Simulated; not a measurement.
{"formula": "Y3Fe6CoNi2", "space_group": "R-3m", "property": "Bader charges", "method": {"name": "r²SCAN, with Bader's analysis of the density", "program": "our DFT code", "known_error": "In our tests on over 100 crystals, our DFT code's and VASP's mean charges of an element differed by 0.01 e in the median, and by about 0.3 e at most, in perchlorates, where our DFT code's match a calculation with all the electrons."}, "notes": ["Sites are numbered by element in the order of the structure's list, and are given only where an element's atoms differ by 0.05 e or more.", "A Bader charge is not an oxidation state: in a salt it's usually smaller, and in an alloy it also counts how the atoms share the space.", "Our own script averages the atoms' charges, and gives any maximum of the density on a bond between two like atoms of a non-metal or metalloid to those atoms.", "Electrons between the atoms, as in an electride, count as an atom's unless the density has a maximum there.", "The remaining notes are on the crystal's structure and ground state.", "r²SCAN puts the magnetic metals Cr, Fe and Co too low in energy beside many of their compounds, so one that has been made can seem unstable, most of all where that element is among its competing phases.", "r²SCAN can give a metal moments that are too large, or that the real one lacks, and can choose the wrong order."], "values": {"mean_charges_e": {"Y": 1.51, "Fe": -0.37, "Co": -0.93, "Ni": -0.7}, "charges_of_unlike_sites_e": {"Y1": 1.67, "Y2": 1.43}, "mean_basin_volumes_Å3": {"Y": 14.8, "Fe": 15.5, "Co": 16.8, "Ni": 15.3}}, "structure": {"cell": {"a": 5.097, "c": 24.629}, "sites": [["Y", "3a", 0, 0, 0], ["Y", "6c", 0, 0, 0.1421], ["Fe", "18h", 0.1657, 0.8343, 0.4152], ["Co", "3b", 0, 0, 0.5], ["Ni", "6c", 0, 0, 0.3318]], "relaxed_in": "r²SCAN", "starting_structure": "a calculated one from the Open Quantum Materials Database"}, "ground_state": {"method": "r²SCAN", "program": "our DFT code", "energy_above_hull_meV_per_atom": 91, "magnetic_order": "ferromagnetic"}, "run_times": {"this_property": ["Our DFT code, r²SCAN single point with Bader charges (12 atoms, 512 k-points, spin-polarised): 48 s on 16 vCPUs (Intel Xeon)."]}}